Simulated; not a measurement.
{"formula": "Sr2BiInTe5", "space_group": "Cmc2_1", "property": "orbital make-up of the electronic states", "method": {"name": "r²SCAN+rVV10, with Löwdin's projections of the states", "program": "our DFT code", "known_error": "In our tests on 61 crystals, our DFT code and VASP agreed within 0.05 eV on a centre and 1 point on a share nine times in ten, but another choice of orbitals often changes a share by 10 to 60% of itself, and typically moves a centre by 0.1 eV, or by 0.3 for an early metal's d and 0.7 for a metal's p."}, "notes": ["Our DFT code projects the states on free atoms' orbitals, made orthogonal by Löwdin's method, and our own script averages over energy, so counts and shares are approximate.", "A shell's centre is the mean energy of the middle 80% of its filled states, over all its element's atoms, and its marks are the means around their 10% and 90% points. Its count includes its share of the bonds, so a formally empty shell has one too.", "Energies are from the valence-band top, and states are counted down to −17 eV. A shell may have gaps between its marks, so its centre is a mean and needn't be a level. Weight in a distant band can pull a mark far out, and the centre too.", "The shares of the highest filled and the lowest empty state are means over any states that are degenerate with them. Those within 0.3 eV can differ, since a flatter band nearby can outweigh that state.", "The rest of the states lies in shells that aren't named, such as most elements' outer s, or in no orbital, as between the atoms. Most metals' empty p shells aren't projected on, so their neighbours' counts and shares take in part of that weight.", "The empty d shell of Sr is projected on for the shares, and not for the counts.", "The d shell of Sr is wide enough to take in part of the neighbours' states, so its weight in the filled states can be too high.", "These states are calculated without spin–orbit coupling, which would split Bi 6p, In 5p and Te 5p.", "The remaining notes are on the crystal's structure and ground state.", "Without spin–orbit coupling, the gap in r²SCAN+rVV10 of a compound of Pb, Bi or Po can be far wider than the real one, as it is in PbTe and Bi₂Te₃.", "With spin–orbit coupling a gap in r²SCAN+rVV10 is usually too narrow, so it needn't be nearer the real one than the gap without."], "values": {"filled_shells": {"Bi 6s": {"electrons_per_atom": 2.0, "centre_eV": -10.5, "lower_mark_eV": -12.4, "upper_mark_eV": -4.2}, "Bi 6p": {"electrons_per_atom": 2.5, "centre_eV": null, "lower_mark_eV": null, "upper_mark_eV": -1.5}, "In 5s": {"electrons_per_atom": 1.1, "centre_eV": -5.93, "lower_mark_eV": -11.1, "upper_mark_eV": -3.1}, "In 5p": {"electrons_per_atom": 1.8, "centre_eV": null, "lower_mark_eV": null, "upper_mark_eV": -1.1}, "Te 5s": {"electrons_per_atom": 1.8, "centre_eV": -10.38, "lower_mark_eV": -11.5, "upper_mark_eV": -7.7}, "Te 5p": {"electrons_per_atom": 4.8, "centre_eV": -1.85, "lower_mark_eV": -3.9, "upper_mark_eV": -0.6}}, "shares_within_0.3_eV_of_the_valence_band_top_percent": {"Te 5p": 84, "Bi 6s": 4, "Sr 4d": 4, "Bi 6p": 3, "In 5p": 2, "Te 5s": 1, "the rest": 2}, "shares_within_0.3_eV_of_the_conduction_band_bottom_percent": {"Te 5p": 34, "In 5s": 31, "Bi 6p": 10, "Te 5s": 8, "In 5p": 6, "Sr 4d": 4, "the rest": 5}, "shares_of_the_highest_filled_state_percent": {"Te 5p": 85, "Bi 6s": 7, "Sr 4d": 3, "In 5p": 2, "Bi 6p": 1, "Te 5s": 1, "the rest": 2}, "shares_of_the_lowest_empty_state_percent": {"In 5s": 37, "Te 5p": 33, "Te 5s": 10, "Bi 6p": 5, "In 5p": 5, "Sr 4d": 4, "the rest": 5}}, "structure": {"cell": {"a": 4.483, "b": 19.969, "c": 13.857}, "sites": [["Sr", "4a", 0, 0.1118, 0], ["Sr", "4a", 0, 0.1276, 0.3664], ["Bi", "4a", 0, 0.2144, 0.6586], ["In", "4a", 0, 0.439, 0.2404], ["Te", "4a", 0, 0.0469, 0.6203], ["Te", "4a", 0, 0.2812, 0.0058], ["Te", "4a", 0, 0.3081, 0.3231], ["Te", "4a", 0, 0.3619, 0.6806], ["Te", "4a", 0, 0.495, 0.9138]], "relaxed_in": "r²SCAN+rVV10", "starting_structure": "a calculated one from the Alexandria database"}, "ground_state": {"method": "r²SCAN+rVV10", "program": "our DFT code", "energy_above_hull_meV_per_atom": 13, "magnetic_order": "none"}, "notes_on_the_results": {"notes": ["Part of Bi 6p lies far down, among the s bands, which pull its lower mark down to −8.8 eV, and can pull its centre too, which comes out at −3.45 eV, so neither is given as a value.", "Part of In 5p lies far down, among the s bands, which pull its lower mark down to −10.9 eV, and can pull its centre too, which comes out at −4.57 eV, so neither is given as a value."]}, "run_times": {"this_property": ["Our DFT code, r²SCAN+rVV10 single point with density of states, 2 runs (18 atoms, 108 k-points, 676-point k-mesh for the density of states): 4.1 to 4.7 min each on 16 vCPUs (AMD EPYC).", "Of these, the runs added for the analysis of the shells (methods run: r²SCAN+rVV10) used 66 vCPU-minutes.", "Of these, the runs added for the analysis of the band edges (methods run: r²SCAN+rVV10) used 74 vCPU-minutes.", "A calculation may also rest on runs that weren't added for it."]}}